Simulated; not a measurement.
{"formula": "Ca2ScHfO6", "space_group": "P2_1/c", "property": "band gap", "method": {"name": "HSE06, without phonons or spin–orbit coupling", "program": "dft", "known_error": "In our tests HSE06 and r²SCAN disagreed on which magnets are half-metals, as on Co₂MnSi and Co₂FeSi, and we have no test of one spin's gap against measurement."}, "notes": ["HSE06 exaggerates a metal's splitting of the spins, and can make a half-metal of one that really has no such gap, or no moments.", "The calculation keeps the crystal's symmetry, so it could miss a gap that needs orbitals or charges to order, or atoms to pair.", "The remaining notes are on the crystal's structure and ground state.", "r²SCAN can give a metal moments that are too large, or that the real one lacks, and can choose the wrong order."], "caution": "The crystal's structure or ground state is in some doubt; see the notes after the results.", "values": {"band_gap_eV": 0.0, "gap_of_one_spin_eV": 6.7}, "structure": {"cell": {"a": 5.577, "b": 5.773, "c": 9.614, "beta": 125.04}, "sites": [["Ca", "4e", 0.2302, 0.0549, 0.7481], ["Sc", "2a", 0, 0, 0], ["Hf", "2d", 0.5, 0, 0.5], ["O", "4e", 0.1469, 0.2049, 0.4416], ["O", "4e", 0.2358, 0.7092, 0.4378], ["O", "4e", 0.3649, 0.0432, 0.2513]], "relaxed_in": "r²SCAN", "starting_structure": "a calculated one from the Alexandria database"}, "ground_state": {"method": "r²SCAN", "program": "dft", "energy_above_hull_meV_per_atom": 113, "band_gap_eV": 0.0, "band_gap_with_spin_orbit_eV": 0.0, "magnetic_order": "ferromagnetic", "kind_of_order_is_decided_in_this_method": false}, "notes_on_the_results": {"notes": ["It is a half-metal in HSE06: the majority spin has a gap of 6.70 eV, with the Fermi level about 0.6 eV above the gap's lower edge.", "In r²SCAN it is a half-metal too.", "The remaining notes are on the crystal's structure and ground state.", "The crystal's carriers and moments are those of holes in its anions' p bands. A functional without exact exchange spreads such holes too far, and so can a hybrid on the same symmetric structure. A real crystal would probably trap them, on single anions or in bonds between two, and not be a magnetic metal."]}, "run_times": {"this_property": ["HSE06 single point with band energies (20 atoms, 75 k-points, bands at 17 k-points, spin-polarised): 2.5 min on 16 vCPUs (AMD EPYC)."]}}